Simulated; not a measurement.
{"reaction": "GaH2(NHtBu) → GaH2 + NHtBu", "what": "Loss of NHtBu from (tert-butylamido)dihydridogallium as a radical, in the gas", "ligands": {"NHtBu": "tert-butylamido"}, "about": "Each species is calculated as one uncharged molecule in vacuum, in its lowest form found, whatever its form in a real solid, liquid or vapour. Molecules are chosen to fill series, and some have never been made.", "series": ["Loss of NHtBu from MH2(NHtBu) as a radical, in the gas", "Loss of X from GaH2X as a radical, in the gas", "Loss of NHtBu from Ga(NHtBu)Z2 as a radical, in the gas"], "method": {"program": "The DFT code, in Gaussian basis sets, with all electrons and scalar relativity (X2C).", "structures": "Shapes, conformers and spins were searched with the learned potential OrbMol-v2. The lowest few of each spin were then relaxed in PBE0-D3(BJ), which also gave the harmonic vibrations. That used x2c-TZVPPall on C and H, and the energies' basis on other atoms.", "energies": "Single points on those structures, each with a search for lower electronic states, in x2c-TZVPPall (quadruple zeta from K on) with added diffuse functions, and with no counterpoise correction. Open shells are unrestricted, and so is a singlet where that lowers it. Each species has the spin that is lowest in ωB97M-V, which is the main method. ωB97M(2) is a double hybrid.", "CCSD(T)": "On restricted Hartree–Fock orbitals, in x2c-TZVPPall, plus MP2's change on going to x2c-QZVPPall with added diffuse functions. Hf to Hg instead have cc-pwCVTZ-PP and cc-pwCVQZ-PP, with core potentials. The valence is correlated, with any shells just under it, and the rest is frozen. It isn't extrapolated to a complete basis.", "thermal_terms": "An ideal gas at 1 bar, of rigid rotors with PBE0-D3(BJ)'s unscaled harmonic vibrations. The entropy of modes under about 100 cm⁻¹ is damped by Grimme's formula. Only one conformer counts, so entropies and free energies of floppy molecules are rough. All the methods share these terms, and the spin–orbit shift.", "charges_and_bond_orders": "Intrinsic charges and spin populations come from the DFT code's own form of intrinsic atomic orbitals, and bond orders are Wiberg–Mayer indices in similar orbitals.", "spin_orbit_coupling": "Only degenerate radicals' first-order lowering is counted, from their PBE0 orbitals, or for a free atom from the DFT code's built-in PBE atom."}, "check_against_measurements": "This reaction counts as unchecked, as the check had too few cases like it. On 36 measured main-group bond enthalpies (nearly all to H, halogens or alkyls, and none of them to Ga or In), ωB97M-V is off by a mean of 10 kJ/mol (3.1%), and passes the marks that were set beforehand.", "check_of_the_search": "Of 139 random reactions that were searched again, with 2.5 times the effort and other random starts, 0 of 263 species and 2 of 32 saddles came out over 4 kJ/mol lower. The largest fall in a barrier was 41 kJ/mol (13%). The reaction enthalpies moved by a mean of 0.1 kJ/mol (0.04%). That leaves out 1 whose repeat hadn't ended.", "products_less_reactants": {"enthalpy_at_298_K_kJ_per_mol": {"ωB97M-V": 363.0, "PBE0-D3(BJ)": 351.7, "r²SCAN-D4": 345.3, "ωB97M(2)": 374.5, "CCSD(T)": 375.2}, "agreement": "The 5 values agree on its sign. They span 30 kJ/mol, or 8% of ωB97M-V's.", "its_parts_kJ_per_mol": {"ωB97M-V electronic energy": 379.3, "spin–orbit shift": 0.0, "PBE0-D3(BJ) zero-point energy": -20.9, "heating to 298 K": 4.6}, "PBE0-D3(BJ)_entropy_at_298_K_J_per_mol_K": 177, "ωB97M-V_Gibbs_energy_at_1_bar_kJ_per_mol": {"298 K": 310, "500 K": 274, "700 K": 237}, "D3(BJ)_dispersion's_part_of_PBE0's_value_kJ_per_mol": 8.9}, "the_broken_bond_in_PBE0-D3(BJ)": {"ligand": "NHtBu", "distances_Å": {"Ga–N": 1.809}, "bond_order": 1.13, "relaxed_force_constant_N_per_m": 374, "ligand's_intrinsic_charge_e": -0.26, "ligand's_Bader_charge_e": -0.52, "electronic_energy_to_part_the_unrelaxed_fragments_kJ_per_mol": 372, "their_relaxation_afterwards_kJ_per_mol": {"the rest": -2, "the ligand": -4}}, "ceilings_on_the_rate": {"method": "A rough ceiling, as no path was searched: the equilibrium constant, times the rate at which the two products would rejoin if every collision of hard spheres 5 Å across did so, and at most kT/h. A barrier to rejoining, a change of spin or the need to line up makes the real rate lower, perhaps by powers of ten. It's the forward rate alone, in the high-pressure limit, so a small molecule at a reactor's pressure can be far slower, and a surface far faster. The rates aren't checked against measurements, and an error of 10 kJ/mol changes one 8-fold at 300 °C. The methods share their entropies, whose error can be tenfold too, and isn't in the spread.", "200 °C": {"log10_of_the_rate_per_s": {"ωB97M-V": -20.9, "PBE0-D3(BJ)": -19.7, "r²SCAN-D4": -19.0, "ωB97M(2)": -22.2, "CCSD(T)": -22.3}, "spread_across_methods_in_powers_of_ten": 3.3, "in_ωB97M-V": {"set_by": "the products' parting", "ΔH_kJ_per_mol": 362, "log10_of_the_prefactor_of_exp(−ΔH/RT)_per_s": 19.1}}, "300 °C": {"log10_of_the_rate_per_s": {"ωB97M-V": -14.0, "PBE0-D3(BJ)": -12.9, "r²SCAN-D4": -12.3, "ωB97M(2)": -15.0, "CCSD(T)": -15.1}, "spread_across_methods_in_powers_of_ten": 2.7, "in_ωB97M-V": {"set_by": "the products' parting", "ΔH_kJ_per_mol": 362, "log10_of_the_prefactor_of_exp(−ΔH/RT)_per_s": 19.0}}, "400 °C": {"log10_of_the_rate_per_s": {"ωB97M-V": -9.1, "PBE0-D3(BJ)": -8.2, "r²SCAN-D4": -7.7, "ωB97M(2)": -10.0, "CCSD(T)": -10.0}, "spread_across_methods_in_powers_of_ten": 2.3, "in_ωB97M-V": {"set_by": "the products' parting", "ΔH_kJ_per_mol": 361, "log10_of_the_prefactor_of_exp(−ΔH/RT)_per_s": 18.9}}}, "species": [{"species": "GaH2(NHtBu)", "name": "(tert-butylamido)dihydridogallium", "formula": "C4H12GaN", "spin": "singlet", "starts_relaxed": {"by the learned potential": 32, "by DFT, until clearly higher": 3}, "in_PBE0-D3(BJ)": {"bonds_to_the_centre": [{"ligand": "H", "count": 2, "distances_Å": {"Ga–H": 1.548}, "bond_order": 0.95, "relaxed_force_constant_N_per_m": 231, "ligand's_intrinsic_charge_e": -0.15}, {"ligand": "NHtBu", "count": 1, "distances_Å": {"Ga–N": 1.809}, "bond_order": 1.13, "relaxed_force_constant_N_per_m": 374, "ligand's_intrinsic_charge_e": -0.26}], "angles_degrees": {"H–Ga–H": [126], "H–Ga–N": [113, 121]}, "centre's_charge_e": {"intrinsic": 0.56, "Bader": 1.3}, "dipole_moment_D": 1.03, "highest_filled_level_eV": -6.75, "orbital_gap_eV": 5.96, "zero_point_energy_kJ_per_mol": 399.1, "entropy_at_298_K_J_per_mol_K": 379, "strongest_harmonic_infrared_bands_[cm⁻¹,km/mol]": [[559, 121], [743, 139], [1271, 116], [2002, 188], [2023, 110]], "atoms_Å": "Ga 0.000 0.000 0.000; H 0.939 -0.275 1.200; H -1.318 -0.739 -0.311; C -1.232 1.250 -2.703; C 0.068 1.928 -2.302; C 1.096 1.760 -3.422; C -0.186 3.417 -2.068; N 0.585 1.328 -1.079; H -1.622 1.697 -3.618; H -1.080 0.184 -2.883; H -1.989 1.358 -1.923; H 2.044 2.227 -3.146; H 1.281 0.701 -3.610; H 0.750 2.224 -4.348; H 0.735 3.921 -1.762; H -0.926 3.556 -1.278; H -0.550 3.904 -2.976; H 1.453 1.761 -0.799"}}, {"species": "GaH2", "name": "gallium dihydride", "formula": "H2Ga", "spin": "doublet", "⟨S²⟩_in_ωB97M-V": 0.752, "starts_relaxed": {"by the learned potential": 8, "by DFT, until clearly higher": 3}, "in_PBE0-D3(BJ)": {"bonds_to_the_centre": [{"ligand": "H", "count": 2, "distances_Å": {"Ga–H": 1.58}, "bond_order": 0.95, "relaxed_force_constant_N_per_m": 196, "ligand's_intrinsic_charge_e": -0.14}], "angles_degrees": {"H–Ga–H": [121]}, "centre's_charge_e": {"intrinsic": 0.29, "Bader": 0.75}, "centre's_intrinsic_spin_population": 0.84, "dipole_moment_D": 0.19, "highest_filled_level_eV": -5.59, "orbital_gap_eV": 3.2, "zero_point_energy_kJ_per_mol": 26.4, "entropy_at_298_K_J_per_mol_K": 225, "strongest_harmonic_infrared_bands_[cm⁻¹,km/mol]": [[737, 116], [1803, 93], [1872, 370]], "atoms_Å": "Ga 0.000 0.000 0.000; H -1.482 -0.367 0.408; H 0.833 -0.936 -0.963"}}, {"species": "NHtBu", "name": "tert-butylaminyl radical", "formula": "C4H10N", "smiles": "CC(C)(C)[NH]", "spin": "doublet", "⟨S²⟩_in_ωB97M-V": 0.754}], "run_times": ["search over shapes, conformers and spins, with the learned potential OrbMol-v2, 3 runs (3 to 18 atoms): 20 to 150 s each on 4 vCPUs (AMD EPYC).", "PBE0-D3(BJ) relaxations and vibrations, in the DFT code (18 atoms): 266 s on 8 vCPUs (AMD EPYC).", "single points in four functionals, with PBE0's charges and bond orders, in the DFT code (18 atoms): 112 s on 8 vCPUs (AMD EPYC).", "PBE0-D3(BJ) relaxations and vibrations, in the DFT code, 2 runs (3 to 15 atoms): 48 to 53 s each on 4 vCPUs (AMD EPYC).", "single points in four functionals, with PBE0's charges and bond orders, in the DFT code, 2 runs (3 to 15 atoms): 19 to 65 s each on 4 vCPUs (AMD EPYC).", "CCSD(T) in a triple-zeta basis, and MP2 in a quadruple-zeta one, in the DFT code, 2 runs (15 to 18 atoms): 133 to 230 s each on 16 vCPUs (AMD EPYC).", "CCSD(T) in a triple-zeta basis, and MP2 in a quadruple-zeta one, in the DFT code (3 atoms): 11 s on 4 vCPUs (AMD EPYC).", "PBE0-D3(BJ) single points of the two unrelaxed fragments, in the DFT code (15 atoms): 14 s on 4 vCPUs (AMD EPYC)."]}